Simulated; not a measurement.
{"formula": "Sc2MgC", "space_group": "P6_3/mmc", "property": "optical response and colour of a metal", "method": {"name": "r²SCAN", "program": "dft", "known_error": "In our tests on 21 metals, its reflectance near 633 nm missed the measured one by 4 percentage points in the median, but by 19 to 28 in copper, TiN and AuAl₂, and in an earlier test by 38 in VN."}, "notes": ["The spectrum is that of independent particles, without local fields or spin–orbit coupling. The free electrons' damping isn't calculated, but taken as 0.1 eV. The transitions between bands are smeared by 0.1 eV, and their lifetimes, which would smooth peaks and dips, are left out.", "A reflectance is a flat surface's at normal incidence, and the colour is that of its mirror reflection in daylight. They and ε are means over polarisations. The film is free-standing and has that mean ε, and the sunlight is AM1.5G. The sphere is far smaller than the wavelength, and a value for a range is a mean over photon energy.", "These are the figures of the magnetic order that is given, and can change much with that order. The plasma energy and colour can be far off if the moments are false.", "The lowest plasmon is taken as the first energy at which ε₁ rises through zero with an ε₂ under 2, or under 5 if that zero is sharp. The strongest peak of energy loss can lie far higher."], "caution": "The crystal's structure or ground state is in some doubt; see the notes after the results.", "structure": {"cell": {"a": 3.32, "c": 16.253}, "sites": [["Sc", "4f", "1/3", "2/3", 0.5753], ["Mg", "2c", "1/3", "2/3", 0.25], ["C", "2a", 0, 0, 0]], "relaxed_in": "r²SCAN", "starting_structure": "a calculated one, made by putting other elements into a structure from the Materials Project or the Crystallography Open Database and relaxing it with the learned potential PET-OMat"}, "values": {"unscreened_plasma_energy_of_free_electrons_eV": 1.91, "least_unscreened_plasma_energy_over_polarisations_eV": 1.23, "polarisation_of_plasmon_and_onset": "across c", "lowest_plasmon_eV": 7.24, "interband_onset_eV": null, "reflectance_percent": {"450 nm": 40, "550 nm": 44, "633 nm": 48, "650 nm": 49}, "permittivity_at_633_nm": {"ε1": -0.02, "ε2": 10}, "interband_ε2": {"0.5 eV": 85, "0.75 eV": 69, "1 eV": 30, "1.25 eV": 13, "1.5 eV": 9.8, "2 eV": 10, "3 eV": 6.6, "5 eV": 5.3}, "plasmonic_quality_−ε1/ε2_at_633_nm": 0.0, "colour_CIELAB": {"L*": 72, "a*": 1, "b*": 5, "C*": 5}, "sunlight_absorbed_by_an_opaque_piece_percent": 46, "daylight_through_a_10_nm_film_percent": 39, "width_of_hyperbolic_range_eV": 0.0, "absorption_of_a_small_sphere_in_water_um2_per_um3": {"400 to 700 nm": 27, "700 to 1350 nm": 7.7}, "mean_interband_ε2_from_800_to_2500_nm": 39}, "ground_state": {"method": "r²SCAN", "program": "dft", "energy_above_hull_meV_per_atom": 8, "magnetic_order": "antiferromagnetic"}, "notes_on_the_results": {"notes": ["The free electrons' plasma energy is 1.91 eV (2.2 across c and 1.2 along c). The plasmon is given for light polarised across c, where the crystal conducts best. That polarisation's ε₁ first rises through zero at 0.18 eV, but with an ε₂ of 105 that is too damped to count as a plasmon. The lowest zero that is sharp, or has little loss, is the plasmon at 7.24 eV. By axis, the lowest plasmons are: 7.24 eV (a zero at 0.18 eV is too damped) across c and none under 8 eV (a zero at 1.05 eV is too damped) along c.", "Up to 8 eV, the mean ε₂ of the transitions between bands has local peaks of 90 at 0.6 eV, 9.1 at 4.0 eV and 3.5 at 7.5 eV. For light polarised across c, the ε₂ of the transitions between bands is already over 1 at 0.3 eV, the lowest energy that is looked at, so no onset is given. A clear window, in which it stays under 1 just above the plasmon, is looked for only where the plasmon lies under 5 eV.", "At 633 nm, by axis, ε is −3.3 + 8.3i across c and 6.5 + 15i along c. Depending on the polarisation, it reflects 49% across c and 44% along c, a contrast of 6 points by the unrounded values.", "Between 0.5 and 5 eV, a small sphere of it in water absorbs with its most prominent peak at 3.08 eV, where its cross-section for each volume is 41 μm² per μm³ and ε is −0.96 + 5.4i for the polarisation that absorbs most. By 5 eV that cross-section has risen further, to 82. The sphere's plasmon needs ε₁ near −3.5 and a small ε₂.", "From 1.06 eV to 2.31 eV, ε₁ is negative for one polarisation and positive for another, and that is the widest of several such stretches. But to count as hyperbolic it has to be larger in size than ε₂ in both, and no such range is 0.05 eV wide. Within that stretch it comes nearest at 1.36 eV, where ε is −16 + 10i across c and 9.5 + 10i along c.", "The remaining notes are on the crystal's structure and ground state.", "The crystal lies 8 meV per atom above another structure of this formula, one from Alexandria in space group R-3m.", "Only some starts reach its moments, and DFT often gives such a metal moments that the real one lacks, so this one's may not be real."]}, "run_times": {"this_property": ["r²SCAN single point with independent-particle optics (8 atoms, 675 k-points, 103 bands, k·p interpolation between the k-points, spin-polarised): 38 s on 16 vCPUs (AMD EPYC)."]}}